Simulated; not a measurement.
{"formula": "HfVB4", "space_group": "Immm", "property": "relaxed structure and formation energy", "method": {"name": "r²SCAN", "program": "dft", "known_error": "On magnetic metals in our tests, it missed measured formation enthalpies by 0.08 eV per atom and volumes by 2% on average. Its competing phases and elements may have used any of our builds. Put on one zero, their energies agreed within 0.13 meV per atom in nine of ten, but about one magnetic run in fifty ended in another state."}, "notes": ["A learned potential took the relaxation's first steps, and DFT finished it. No distortion of lower symmetry was looked for, except any that an order of spins or orbitals brings, so the crystal may be unstable against one.", "The values with spin–orbit coupling rest on a further run, with no atom moved and the spins started along c. All the others leave it out.", "The hull is built from a list of measured and predicted phases of these elements, in the same method. Most of those were relaxed by a learned potential and then loosely by DFT, which in a few left the potential's cell as it was.", "In our tests the cohesive energies of 22 transition metals missed by 0.4 eV per atom on average, and a compound carries its elements' errors in proportion.", "The states at the Fermi level are averaged over about 0.1 eV.", "The formation energy is relative to hcp Hf, bcc V and α-rhombohedral B.", "r²SCAN can give a metal moments that are too large, or that the real one lacks, and can choose the wrong order."], "caution": "Some of these results are doubtful; see the notes after them.", "values": {"formation_energy_eV_per_atom": -0.845, "energy_above_hull_meV_per_atom": 77, "cohesive_energy_eV_per_atom": 6.81, "band_gap_eV": 0.0, "states_at_fermi_level_per_eV_per_atom": 0.26, "unenhanced_sommerfeld_coefficient_mJ_per_K2_per_mol_of_atoms": 0.62, "density_g_per_cm3": 8.42, "volume_Å3_per_atom": 8.96, "magnetic_order": "ferromagnetic", "kind_of_order_is_decided_in_this_method": true, "net_moment_μB_per_formula_unit": 0.7, "formation_energy_with_spin_orbit_eV_per_atom": -0.846, "band_gap_with_spin_orbit_eV": 0.0, "states_at_fermi_level_with_spin_orbit_per_eV_per_atom": 0.26, "dimensions_of_bonding": 3, "is_polar": false, "nearest_neighbours_Å": {"B–B": 1.76, "Hf–B": 2.41, "V–B": 2.41}, "neighbours": {"Hf": "12 B (4 at 2.41 and 8 at 2.43 Å), 6 V (4 at 3.06 and 2 at 3.31 Å) and 2 Hf at 3.07 Å", "V": "12 B (8 at 2.41 and 4 at 2.43 Å), 6 Hf (4 at 3.06 and 2 at 3.31 Å) and 2 V at 3.07 Å", "B": "3 B (1 at 1.76 and 2 at 1.77 Å), 3 Hf (1 at 2.41 and 2 at 2.43 Å) and 3 V (2 at 2.41 and 1 at 2.43 Å)"}, "lowest_mixture_of_other_formulas": [{"formula": "HfB2", "space_group": "P6/mmm", "share_of_atoms": 0.5, "formation_energy_eV_per_atom": -1.07, "structure_is_from": "the Materials Project"}, {"formula": "VB2", "space_group": "P6/mmm", "share_of_atoms": 0.5, "formation_energy_eV_per_atom": -0.774, "structure_is_from": "the Materials Project"}], "energy_above_that_mixture_meV_per_atom": 77}, "structure": {"cell": {"a": 3.069, "b": 5.288, "c": 6.627}, "sites": [["Hf", "2a", 0, 0, 0], ["V", "2c", 0.5, 0.5, 0], ["B", "8l", 0, 0.334, 0.2478]], "relaxed_in": "r²SCAN", "before_relaxation": {"source": "a calculated one from the Open Quantum Materials Database", "space_group": "Immm", "cell": {"a": 3.076, "b": 5.307, "c": 6.589}, "sites": [["Hf", "2a", 0, 0, 0], ["V", "2c", 0.5, 0.5, 0], ["B", "8l", 0, 0.3342, 0.2479]]}}, "notes_on_the_results": {"notes": ["Another structure of this formula, one built by analogy with a form of HfTaB₄, in space group P6/mmm, lies 36 meV per atom below the crystal. That structure has a formation energy of −0.881 eV per atom and 8.8 Å³ per atom, and is listed with 6 atoms in its primitive cell. On its own mesh of k-points, that structure's gap is zero in r²SCAN.", "The relaxed crystal is itself among the listed phases, one built by analogy with a form of HfNbB₄.", "Its electrons could fill whole bands, but these overlap the next by at least 1.82 eV."]}, "run_times": {"relaxation_and_ground_state": ["The learned potential PET-OMat, first guess at the structure, which DFT may not use (6 atoms): 11 s on 4 vCPUs (Intel Xeon).", "r²SCAN single point, 8 runs: from 5 s (6 atoms, 576 k-points, light settings) to 18 s (6 atoms, 1,728 k-points, spin-polarised) on 4 vCPUs (Intel Xeon), summing to 79 s.", "r²SCAN single point, 9 runs (spin-polarised): from 5 s (12 atoms, 288 k-points, light settings) to 60 s (24 atoms, 384 k-points) on 16 vCPUs, summing to 3.7 min.", "r²SCAN relaxation, 7 runs (spin-polarised): from 7 s (6 atoms, 720 k-points, 7 steps) to 90 s (24 atoms, 384 k-points, 5 steps) on 16 vCPUs (Intel Xeon), summing to 4.8 min.", "r²SCAN single point (12 atoms, 384 k-points, spin-polarised, light settings): 27 s on 16 vCPUs (Intel Xeon).", "r²SCAN single point with band energies (6 atoms, 2,048 k-points, bands at 645 k-points, spin-polarised): 12 s on 16 vCPUs (Intel Xeon).", "r²SCAN single point with density of states (6 atoms, 360 k-points, 2,880-point k-mesh for the density of states, spin-polarised): 7 s on 16 vCPUs (AMD EPYC).", "r²SCAN+SOC single point with density of states (6 atoms, 360 k-points, 2,880-point k-mesh for the density of states): 25 s on 16 vCPUs (Intel Xeon).", "Together these used 2.7 vCPU-hours."]}}